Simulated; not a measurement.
{"formula": "Sr3CaN2I2", "space_group": "Cm", "property": "effective masses", "method": {"name": "r²SCAN+rVV10 without spin–orbit coupling or phonons, as the bare bands' conductivity masses, averaged over each edge's carriers at 300 K", "program": "The DFT code and BoltzTraP2 26.3.1", "known_error": "We have no test on bands as narrow as its holes', whose masses depend strongly on the functional, and whose real carriers often hop as small polarons, while in our tests the electrons' masses of 12 semiconductors were 8% off HSE06's."}, "notes": ["A carrier's mass is the harmonic mean over directions.", "The distance to the next band is the least at one k-point, among the states within 0.1 eV of the edge.", "Values are capped at 50 mₑ. A heavier mass is only rough, and the interpolation's noise can make it far too light.", "Coordinates of k are in the reciprocal axes of the conventional cell.", "The remaining notes are on the crystal's structure and ground state.", "The gap in r²SCAN+rVV10 is typically 20 to 30% too narrow, by our tests."], "values": {"electron_mass_mₑ": 0.53, "electron_masses_by_direction_mₑ": {"along b": 0.5, "at 7° from c": 0.51, "at 7° from the normal to the bc plane": 0.61}, "electron_density_of_states_mass_mₑ": 1.2, "effective_density_of_conduction_states_at_300_K_per_cm3": 3.5e+19, "conduction_bottom_at": "zone-boundary point k = (1, 0, 0)", "distance_to_the_next_conduction_band_eV": 0.28, "hole_mass_mₑ": 18, "hole_masses_by_direction_mₑ": {"along b": 9.8, "at 4° from c": 18, "at 4° from the normal to the bc plane": "over 50"}, "hole_density_of_states_mass_mₑ": 21, "effective_density_of_valence_states_at_300_K_per_cm3": 2.4e+21, "valence_top_at": "zone-boundary point k = (0.5, 0.5, −0.5)", "distance_to_the_next_valence_band_eV": 0.0}, "structure": {"cell": {"a": 15.356, "b": 3.943, "c": 6.832, "beta": 98.36}, "sites": [["Sr", "2a", 0, 0, 0], ["Sr", "2a", 0.1747, 0, 0.7257], ["Sr", "2a", 0.503, 0, 0.499], ["Ca", "2a", 0.6655, 0, 0.216], ["N", "2a", 0.0894, 0, 0.3551], ["N", "2a", 0.5883, 0, 0.8691], ["I", "2a", 0.3312, 0, 0.1166], ["I", "2a", 0.8361, 0, 0.6065]], "relaxed_in": "r²SCAN+rVV10", "starting_structure": "a calculated one, made by putting other elements into a structure from the Materials Project or the Crystallography Open Database and relaxing it with the learned potential PET-OMat"}, "ground_state": {"method": "r²SCAN+rVV10", "program": "dft", "energy_above_hull_meV_per_atom": 10, "magnetic_order": "none"}, "notes_on_the_results": {"notes": ["The conduction band comes within 0.02 eV of its bottom at the zone-boundary point k = (0.5, 0.5, −0.5) too.", "Holes, whose edge lies at the zone-boundary point k = (0.5, 0.5, −0.5): 9.82 mₑ along b, 18.2 at 4° from c and 72 at 4° from the normal to the bc plane, with a harmonic mean of 17.6. Their density-of-states mass, with all bands and valleys, is 20.8 mₑ. At the edge's own wavevector, the next band lies 0.02 eV lower. Among the states within 0.1 eV of the edge, that vertical distance falls to zero."]}, "run_times": {"this_property": ["r²SCAN+rVV10 single point with band energies, 5 runs (8 atoms, 48 k-points): from 8 s to 27 s (both of those: bands at 320 k-points) on 16 vCPUs, summing to 70 s.", "BoltzTraP2, band interpolation and Boltzmann transport (8 atoms, 6 bands, 587 irreducible k-points): 8 s on 4 vCPUs (AMD EPYC).", "Together these used 19 vCPU-minutes."]}}